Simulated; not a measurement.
{"formula": "C4S6", "space_group": "P2_1/c", "property": "relaxed structure and formation energy", "method": {"name": "r²SCAN+rVV10", "program": "dft", "known_error": "On crystals of molecules or chains in our tests, it missed measured formation enthalpies by 0.07 eV per atom and volumes by 3% on average. Its competing phases and elements may have used any of our builds. Put on one zero, their energies agreed within 0.13 meV per atom in nine of ten, but about one magnetic run in fifty ended in another state."}, "notes": ["A learned potential took the relaxation's first steps, and DFT finished it. No distortion of lower symmetry was looked for, except any that an order of spins or orbitals brings, so the crystal may be unstable against one.", "The hull is built from a list of measured and predicted phases of these elements, in the same method. Most of those were relaxed by a learned potential and then loosely by DFT, which in a few left the potential's cell as it was.", "The cohesive energy is relative to free atoms, and not to free molecules.", "A label such as C1 counts that element's sites, in the structure's order.", "A real form can lie above another if it is made at high pressure or temperature. DFT can also misrank two forms, as r²SCAN puts rutile above anatase, and hcp Co above bcc."], "caution": "Some of these results are doubtful; see the notes after them.", "structure": {"cell": {"a": 5.746, "b": 6.675, "c": 10.449, "beta": 108.72}, "sites": [["C", "4e", 0.0745, 0.0068, 0.4607], ["C", "4e", 0.2141, 0.6883, 0.6035], ["S", "4e", 0.0282, 0.2098, 0.3531], ["S", "4e", 0.2892, 0.6811, 0.9784], ["S", "4e", 0.3657, 0.0119, 0.179]], "relaxed_in": "r²SCAN+rVV10", "before_relaxation": {"source": "a measured one from the Crystallography Open Database", "space_group": "P2_1/c", "cell": {"a": 5.805, "b": 6.638, "c": 10.779, "beta": 109.17}, "sites": [["C", "4e", 0.0714, 0.0048, 0.4615], ["C", "4e", 0.2138, 0.6883, 0.6039], ["S", "4e", 0.0229, 0.2063, 0.3537], ["S", "4e", 0.2847, 0.6853, 0.9798], ["S", "4e", 0.3628, 0.0127, 0.1775]]}}, "values": {"formation_energy_eV_per_atom": 0.315, "energy_above_hull_meV_per_atom": 315, "cohesive_energy_eV_per_atom": 4.61, "band_gap_eV": 1.77, "gap_is_direct": true, "least_direct_gap_eV": 1.77, "density_g_per_cm3": 2.1, "volume_Å3_per_atom": 18.98, "magnetic_order": "none", "dimensions_of_bonding": 0, "is_polar": false, "nearest_neighbours_Å": {"C–C": 1.37, "C–S": 1.65}, "neighbours": {"C1": "1 C at 1.37 Å and 2 S at 1.73 Å", "C2": "3 S (1 at 1.65 and 2 at 1.74 Å)", "S1": "2 C at 1.73 and 1.74 Å (96° apart)", "S2": "2 C at 1.73 and 1.74 Å (96° apart)", "S3": "1 C at 1.65 Å"}, "lowest_mixture_of_other_formulas": [{"formula": "S", "share_of_atoms": 0.6}, {"formula": "C", "share_of_atoms": 0.4}], "energy_above_that_mixture_meV_per_atom": 315}, "measured": ["Measured at an unlisted temperature: a = 5.805 Å, b = 6.638 Å, c = 10.779 Å and β = 109.17° (Beck et al., Dalton Transactions, 2005; COD 7006523). The relaxed volume is 3.2% smaller. In the measured cell, the relaxed fractional coordinates put every atom within 0.05 Å of its measured place.", "Measured: volume 19.62 Å³/atom (293 K, diffraction).", "Measured: volume 19.03 Å³/atom (293 K, diffraction)."], "notes_on_the_results": {"notes": ["The strongest bonds, judged by their lengths, form separate C₄S₆ groups, and the shortest contact between those is S–S at 3.33 Å.", "The formation energy is relative to graphite and orthorhombic S₈.", "Another structure of this formula, one from the Materials Project in space group P2_1/c too, made of separate C₄S₆ molecules whose atoms are bonded differently, lies 35 meV per atom below the crystal. That structure has a formation energy of 0.279 eV per atom and 18.5 Å³ per atom, and is listed with 40 atoms in its primitive cell. On its own mesh of k-points, that structure's gap is 1.6 eV in r²SCAN+rVV10.", "No moments survive from a start with parallel spins.", "The band gap is direct, at a point near k = (0.5, 0.15, 0.01). The conduction bands are as low at Γ, to within 0.01 eV. Here k is in the reciprocal axes of the conventional cell.", "In our tests on crystals of molecules, so narrow a gap in r²SCAN+rVV10 was typically 25 to 40% narrower than HSE06's, which may itself be too narrow."]}, "run_times": {"relaxation_and_ground_state": ["r²SCAN+rVV10 single point (20 atoms, 24 k-points, spin-polarised): 9 s on 16 vCPUs (Intel Xeon Platinum 8375C).", "r²SCAN+rVV10 relaxation (20 atoms, 24 k-points, 10 steps): 9 s on 16 vCPUs (AMD EPYC).", "r²SCAN+rVV10 relaxation, 2 runs (20 atoms, 2 steps): 8 s (30 k-points) and 30 s (108 k-points) on 4 vCPUs.", "r²SCAN+rVV10 single point with band energies, 3 runs (20 atoms, 30 k-points): from 8 s (bands at 30 k-points) to 21 s (bands at 73 k-points) on 4 vCPUs, summing to 41 s.", "Together these used 10 vCPU-minutes."]}}